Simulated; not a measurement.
{"property": "charge levels of a point defect", "host": "zinc-blende InP", "formula": "InP", "space_group": "F-43m", "defect": "N on a site of P", "symbol": "N_P", "method": "The defects' values and the gaps are calculated by DFT, and not measured. The main ones are the hybrid HSE06's, with r²SCAN's beside them where those were obtained. The program is the DFT code, a plane-wave PAW code, at 420 eV, with one mean-value k-point in each supercell. In every functional the cell is held at r²SCAN's lattice, and the host's sites and the distances between them are r²SCAN's. At each charge r²SCAN relaxed many starts in the small cell (sites, bonds made or broken, spins and random moves), and the best of those in the main cell. HSE06 then relaxed the best few at the charges that might be stable, with further starts where a carrier might settle on one atom. In the main cell the lowest states' energies add r²SCAN's change from that k-point to a 2×2×2 mesh. Charged cells have Kumagai and Oba's correction (Phys. Rev. B 89, 195205), by our own code, with the static permittivity. Band edges are the perfect crystal's in the same functional, a hybrid's from a coarse mesh plus r²SCAN's change to a fine one, and they aren't shifted to the measured gap. As a check of the size, r²SCAN's lowest structures were relaxed again in the large cell. There is no spin–orbit coupling, dispersion term or vibrational energy. Each run's spin is collinear and fixed. Open shells with no net spin were tried only on dangling bonds in a covalent crystal, or where some moments had turned over by themselves. Holes on separate anions were mostly tried only with parallel spins, so their net spin is undecided.", "known_error": "Against 60 measured levels of pairs, most of them in Si and none a deep one in an oxide, this method's HSE06 missed by 0.09 eV on average and by at most 0.42, so close levels or spins may be in the wrong order, and 14 of the 60 came out metastable or at or beyond a band's edge. Against 18 measured binding energies HSE06 missed by 0.21 eV on average and by at most 0.74, nearly always binding too strongly. Other functionals' values weren't checked against measurements. Levels in wide-gap oxides and nitrides are probably less sure, since they move with the share of exact exchange. The large cell moved about 95% of r²SCAN's levels and bindings by 0.09 eV or less, though it tends to move a layered host's further. Searching 61 defects again, with three times the random moves, found a lower state in HSE06 for 5 of them, by 0.2 to 0.5 eV, and at 7 of 183 stable charges.", "definitions": "Each charge has the lowest sites, shape and spin that were found for it, so a level may join states on unlike sites. Levels are thermodynamic. Stable charges, structures and unlabelled values are HSE06's. A level at or just beyond an edge is of a localised state, and may lie inside the real gap, above all where HSE06's is too narrow. Another functional's values are for the same charges, from its own valence band, and may lie outside its own gap. They're left out where no such state was obtained in it, or its lowest isn't counted. A state isn't counted if a carrier has over 30% of its weight spread on the far half of the atoms, so shallow, hydrogen-like levels are missing, and such a donor or acceptor shows as charged across the gap. Nor is one in which the host breaks down at an extreme charge, by joining its anions with more holes than the parts bring or by further atoms leaving their sites, though most that have a milder charge's shape do count, as do most pairs with v_O at +2. Such states weren't searched in full. A state's energy is its cell's less the perfect cell's, with its electrons exchanged at the valence band's top and no reservoir for its atoms. Its nearest atoms are in Å from its middle. An atom's moment is the spin in its share of the cell, which can be a neighbour's dangling bond's. A small v is a vacancy.", "notes_with_values_in_HSE06_unless_they_name_another_method": [], "band_gap_eV": {"HSE06": 1.35, "r2SCAN": 1.03}, "stable_charges_in_HSE06": [0], "charge_transition_levels": [], "states": [{"method": "HSE06, with r²SCAN's change to the finer mesh in its energy", "charge": 0, "stable_for_fermi_levels_eV": [0.0, 1.35], "net_spin_μB": 0, "structure": "One N lies on a 4-fold site of P, with 4 In at 2.25 Å.", "energy_eV": {"HSE06": 374.029}, "of_which_Kumagai_Oba_correction_eV": 0, "nearest_atoms": ["N 0.00 0.00 0.00", "In -1.30 1.30 1.30", "In 1.30 -1.30 1.30", "In 1.30 1.30 -1.30", "In -1.30 -1.30 -1.30"]}, {"method": "HSE06, with r²SCAN's change to the finer mesh in its energy", "charge": -1, "stable_for_fermi_levels_eV": null, "net_spin_μB": 1, "structure": "One N lies on a 4-fold site of P, with 4 In at 2.23 to 2.24 Å. No atom near it has a moment of 0.1 μB.", "energy_eV": {"HSE06": 375.826}, "of_which_Kumagai_Oba_correction_eV": 0.092}], "search": {"charges_tried": [-2, -1, 0, 1, 2], "r2SCAN_relaxations_in_the_small_cell": 266, "r2SCAN_relaxations_in_the_main_cell": 10, "HSE06_relaxations": 2}, "host_crystal": {"lattice": "relaxed in r²SCAN", "primitive_cell_Å": ["2.9536 -2.9536 0.0000", "-2.9536 0.0000 -2.9536", "2.9536 2.9536 0.0000"], "atoms_Å": ["In 0.0000 0.0000 0.0000", "P 1.4768 -1.4768 -1.4768"], "static_permittivity_in_r2SCAN_xx_yy_zz": [12.7, 12.7, 12.7], "supercells": {"small": {"atoms": 64, "nearest_image_Å": 11.8}, "main": {"atoms": 216, "nearest_image_Å": 17.7, "matrix": [[-3, -6, -3], [-3, 0, 3], [-3, 0, -3]], "k_point": [0.23, -0.23, -0.25]}, "large": {"atoms": 512, "nearest_image_Å": 23.6}}}, "run_times": ["search of many r²SCAN relaxations, four at a time, in the small cell, 5 runs (64 atoms): 532 to 1,740 s each on 16 vCPUs (AMD EPYC, Intel Xeon).", "r²SCAN relaxation, in the main cell, 11 runs: 4 to 22 s each on one H100.", "HSE06 band edges, in the primitive cell (2 atoms): 10 s on 32 vCPUs (AMD EPYC).", "r²SCAN band edges, in the primitive cell, 2 runs (2 atoms): 5 to 24 s each on 32 vCPUs (AMD EPYC).", "HSE06 relaxation, in the main cell, 3 runs: 12 to 30 s each on one H100.", "r²SCAN single point, in the main cell on 2×2×2 k-points, 8 runs: 8 to 15 s each on one H100.", "r²SCAN single point, in the main cell, 2 runs: 4 to 6 s each on one H100.", "r²SCAN relaxation, in the large cell, 3 runs: 12 to 28 s each on one H100."]}